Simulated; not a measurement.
{"formula": "La3Ga5SnO14", "space_group": "P321", "property": "Bader charges", "method": {"name": "r²SCAN, with Bader's analysis of the density", "program": "our DFT code", "known_error": "In our tests on over 100 crystals, our DFT code's and VASP's mean charges of an element differed by 0.01 e in the median, and by about 0.3 e at most, in perchlorates, where our DFT code's match a calculation with all the electrons."}, "notes": ["Sites are numbered by element in the order of the structure's list, and are given only where an element's atoms differ by 0.05 e or more.", "A Bader charge is not an oxidation state: in a salt it's usually smaller, and in an alloy it also counts how the atoms share the space.", "Our own script averages the atoms' charges, and gives any maximum of the density on a bond between two like atoms of a non-metal or metalloid to those atoms.", "The values leave out spin–orbit coupling.", "The remaining notes are on the crystal's structure and ground state.", "The gap in r²SCAN is typically 20 to 30% too narrow, by our tests."], "values": {"mean_charges_e": {"La": 2.24, "Ga": 1.92, "Sn": 2.57, "O": -1.35}, "charges_of_unlike_sites_e": {"Ga1": 1.87, "Ga2": 1.95}, "mean_basin_volumes_Å3": {"La": 18.9, "Ga": 8.4, "Sn": 9.8, "O": 14.1}}, "structure": {"cell": {"a": 8.281, "c": 5.167}, "sites": [["La", "3e", 0.4279, 0, 0], ["Ga", "2d", "1/3", "2/3", 0.4697], ["Ga", "3f", 0.7558, 0, 0.5], ["Sn", "1a", 0, 0, 0], ["O", "2d", "1/3", "2/3", 0.8191], ["O", "6g", 0.0828, 0.2266, 0.7585], ["O", "6g", 0.147, 0.6886, 0.3049]], "relaxed_in": "r²SCAN", "starting_structure": "a measured one from the Crystallography Open Database"}, "ground_state": {"method": "r²SCAN", "program": "our DFT code", "energy_above_hull_meV_per_atom": 0, "magnetic_order": "none"}, "run_times": {"this_property": ["Our DFT code, r²SCAN single point with Bader charges (23 atoms, 175 k-points): 47 s on 4 vCPUs (AMD EPYC)."]}}